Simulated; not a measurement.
{"formula": "CaMgInGa", "space_group": "F-43m", "property": "plasma frequency and Fermi velocity", "method": {"name": "r²SCAN", "program": "The DFT code and BoltzTraP2 26.3.1", "known_error": "In our tests on 28 metals, its plasma frequencies missed the measured ones by 13% in the median and were mostly too high, most of all in the magnets Fe and FeSn, at 1.7 and 2.6 times the measured."}, "caution": "Some of these results are doubtful; see the notes after them.", "structure": {"cell": {"a": 7.192}, "sites": [["Ca", "4a", 0, 0, 0], ["Mg", "4b", 0.5, 0.5, 0.5], ["In", "4c", 0.25, 0.25, 0.25], ["Ga", "4d", 0.75, 0.75, 0.75]], "relaxed_in": "r²SCAN", "starting_structure": "a calculated one from the Alexandria database"}, "values": {"plasma_frequency_eV": null, "rms_fermi_velocity_1e5_m_per_s": null, "resistivity_times_mean_free_path_1e-16_ohm_m2": null}, "ground_state": {"method": "r²SCAN", "program": "dft", "energy_above_hull_meV_per_atom": 112, "magnetic_order": "none"}, "notes_on_the_results": {"notes": ["The sums over the Fermi surface are at 300 K, without spin–orbit coupling. The plasma frequency is Drude's, unscreened. All electrons are taken to have one mean free path λ, which isn't calculated. Correlations that make electrons heavier are left out. The figures below failed a check, so they are only a guide, and aren't given as values.", "The plasma frequency is 4.03 eV in all directions. The root-mean-square velocity is 7.80 × 10⁵ m/s. On their own k-mesh, these sums have 0.24 states per eV and atom at the Fermi level.", "The resistivity times λ is 26.4 × 10⁻¹⁶ Ω m² in all directions.", "These figures aren't quite converged: between the two densest k-meshes that were used, the plasma frequency differs by 5%.", "These figures fail our check of the slopes at some points, where the interpolated ones are about 7% too shallow."]}, "run_times": {"this_property": ["r²SCAN single point with band energies, 10 runs (4 atoms, 6×6×6 k-mesh): from 7 s (bands at 35 k-points) to 17 s (bands at 320 k-points) on 4 vCPUs (AMD EPYC), summing to 2.1 min.", "r²SCAN single point with band energies, 5 runs (4 atoms, 6×6×6 k-mesh): from 12 s (bands at 1,240 k-points) to 22 s (bands at 3,276 k-points) on 16 vCPUs (AMD EPYC), summing to 89 s.", "BoltzTraP2, band interpolation and Boltzmann transport, 5 runs (4 atoms, 3 bands): from 7 s (35 irreducible k-points) to 23 s (1,240 irreducible k-points) on 4 vCPUs (AMD EPYC), summing to 54 s.", "BoltzTraP2, band interpolation and Boltzmann transport, 2 runs (4 atoms, 3 bands): 2.9 min (3,276 irreducible k-points) and 16 min (9,139 irreducible k-points) on 32 vCPUs (AMD EPYC).", "Together these used 11 vCPU-hours."]}}